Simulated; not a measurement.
{"formula": "La6Rh3Cu", "space_group": "P2_1/m", "property": "plasma frequency and Fermi velocity", "method": {"name": "r²SCAN", "program": "The DFT code and BoltzTraP2 26.3.1", "known_error": "In our tests on 28 metals, its plasma frequencies missed the measured ones by 13% in the median and were mostly too high, most of all in the magnets Fe and FeSn, at 1.7 and 2.6 times the measured."}, "notes": ["BoltzTraP2 interpolated the bands from 5312 irreducible k-points. The sums over the Fermi surface are at 300 K, without spin–orbit coupling. The plasma frequency is Drude's, unscreened. All electrons are taken to have one mean free path λ, which isn't calculated. Correlations that make electrons heavier are left out."], "values": {"plasma_frequency_eV": 1.65, "rms_fermi_velocity_1e5_m_per_s": 2.38, "resistivity_times_mean_free_path_1e-16_ohm_m2": 47.0, "lowest_plasma_frequency_eV": 1.54, "highest_plasma_frequency_eV": 1.82, "resistivity_times_mean_free_path_along_best_axis_1e-16_ohm_m2": 41.9, "resistivity_times_mean_free_path_along_worst_axis_1e-16_ohm_m2": 51.0}, "structure": {"cell": {"a": 11.984, "b": 4.186, "c": 12.552, "beta": 111.11}, "sites": [["La", "2e", 0.0474, 0.25, 0.39], ["La", "2e", 0.2437, 0.25, 0.7755], ["La", "2e", 0.403, 0.25, 0.5642], ["La", "2e", 0.4383, 0.25, 0.103], ["La", "2e", 0.7443, 0.25, 0.7349], ["La", "2e", 0.9073, 0.25, 0.0608], ["Rh", "2e", 0.0009, 0.25, 0.7802], ["Rh", "2e", 0.4209, 0.25, 0.339], ["Rh", "2e", 0.6681, 0.25, 0.0563], ["Cu", "2e", 0.7998, 0.25, 0.4341]], "relaxed_in": "r²SCAN", "starting_structure": "a calculated one from the Alexandria database"}, "ground_state": {"method": "r²SCAN", "program": "dft", "energy_above_hull_meV_per_atom": 43, "magnetic_order": "none"}, "notes_on_the_results": {"notes": ["The plasma frequency is 1.82 eV along b, 1.58 at 4° from [101] and 1.54 along [10−1], with a root mean square of 1.65. On their own k-mesh, these sums have 0.54 states per eV and atom at the Fermi level.", "The resistivity times λ is 41.9 × 10⁻¹⁶ Ω m² along b, 49.2 at 2° from the normal to the bc plane and 51.0 at 2° from c, with a harmonic mean of 47.0."]}, "run_times": {"this_property": ["r²SCAN single point with band energies, 21 runs (20 atoms, 84 k-points): from 46 s (bands at 112 k-points) to 7.3 min (bands at 664 k-points) on 16 vCPUs (Intel Xeon), summing to 48 min.", "BoltzTraP2, band interpolation and Boltzmann transport, 5 runs (20 atoms, 11 bands): from 3 s (757 irreducible k-points) to 10 s (1,955 irreducible k-points) on 4 vCPUs (AMD EPYC), summing to 25 s.", "BoltzTraP2, band interpolation and Boltzmann transport (20 atoms, 11 bands, 5,312 irreducible k-points): 70 s on 32 vCPUs (Intel Xeon).", "Together these used 14 vCPU-hours."]}}